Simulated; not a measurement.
{"formula": "FePd4ZnGa2", "space_group": "P4/mmm", "property": "orbital make-up of the electronic states", "method": {"name": "r²SCAN, with Löwdin's projections of the states", "program": "our DFT code", "known_error": "In our tests on 61 crystals, our DFT code and VASP agreed within 0.05 eV on a centre and 1 point on a share nine times in ten, but another choice of orbitals often changes a share by 10 to 60% of itself, and typically moves a centre by 0.1 eV, or by 0.3 for an early metal's d and 0.7 for a metal's p."}, "notes": ["Our DFT code projects the states on free atoms' orbitals, made orthogonal by Löwdin's method, and our own script averages over energy, so counts and shares are approximate.", "A shell's centre is the mean energy of the middle 80% of its filled states, over all its element's atoms, and its marks are the means around their 10% and 90% points. Its count includes its share of the bonds, so a formally empty shell has one too.", "In our tests against measurement (in arXiv:1505.05245 and arXiv:2007.11150), r²SCAN put the d states of Zn and Cd 1.6 to 3.2 eV too high.", "Energies are from the Fermi level, and states are counted down to −12 eV, or −17 for Zn 3d, Ga 4s and Ga 4p. A shell may have gaps between its marks, so its centre is a mean and needn't be a level. Weight in a distant band can pull a mark far out, and the centre too.", "Densities of states are of both spins, and are converged to about 5%, except beside narrow peaks and in dips. Those at the Fermi level are averaged over about 0.1 eV, so beside a steep edge they take in its tail.", "The rest of the states lies in shells that aren't named, such as most elements' outer s, or in no orbital, as between the atoms. Most metals' empty p shells aren't projected on, so their neighbours' counts and shares take in part of that weight.", "The remaining notes are on the crystal's structure and ground state.", "r²SCAN puts the magnetic metals Cr, Fe and Co too low in energy beside many of their compounds, so one that has been made can seem unstable, most of all where that element is among its competing phases.", "r²SCAN can give a metal moments that are too large, or that the real one lacks, and can choose the wrong order."], "values": {"filled_shells": {"Fe 3d": {"electrons_per_atom": 6.5, "centre_eV": -3.47, "lower_mark_eV": -5.3, "upper_mark_eV": -0.8}, "Pd 4d": {"electrons_per_atom": 9.4, "centre_eV": -3.71, "lower_mark_eV": -5.6, "upper_mark_eV": -2.1}, "Zn 3d": {"electrons_per_atom": 10.0, "centre_eV": -7.77, "lower_mark_eV": -8.0, "upper_mark_eV": -6.9}, "Ga 4s": {"electrons_per_atom": 1.2, "centre_eV": -7.43, "lower_mark_eV": -9.4, "upper_mark_eV": -2.2}, "Ga 4p": {"electrons_per_atom": 2.5, "centre_eV": -3.92, "lower_mark_eV": -7.0, "upper_mark_eV": -0.6}}, "states_at_the_fermi_level_per_eV_per_atom": 0.41, "mean_states_per_eV_per_atom_in_ranges_from_the_fermi_level": {"−1.5 to 0 eV": 0.4, "−0.3 to 0 eV": 0.41, "0 to 0.3 eV": 0.43, "0 to 1.5 eV": 0.5}, "shares_at_the_fermi_level_percent": {"Pd 4d": 31, "Ga 4p": 26, "Fe 3d": 25, "Ga 4s": 3, "the rest": 14}, "states_at_the_fermi_level_per_eV_per_atom_of_its_element": {"Fe 3d": 0.83, "Pd 4d": 0.26, "Zn 3d": 0.007, "Ga 4s": 0.048, "Ga 4p": 0.44}}, "structure": {"cell": {"a": 4.461, "c": 5.693}, "sites": [["Fe", "1a", 0, 0, 0], ["Pd", "4i", 0, 0.5, 0.2481], ["Zn", "1d", 0.5, 0.5, 0.5], ["Ga", "1b", 0, 0, 0.5], ["Ga", "1c", 0.5, 0.5, 0]], "relaxed_in": "r²SCAN", "starting_structure": "a calculated one from the Open Quantum Materials Database"}, "ground_state": {"method": "r²SCAN", "program": "our DFT code", "energy_above_hull_meV_per_atom": 71, "magnetic_order": "antiferromagnetic"}, "notes_on_the_results": {"notes": ["Within 1.5 eV of the Fermi level the density of states, per eV and atom and averaged over about 0.1 eV, is highest (0.61) at +0.90 eV. Within 1.5 eV of the Fermi level it is lowest (0.26) at −1.35 eV."]}, "run_times": {"this_property": ["Our DFT code, r²SCAN single point with density of states (16 atoms, 192 k-points, 1,350-point k-mesh for the density of states, spin-polarised): 46 s on 16 vCPUs (Intel Xeon)."]}}